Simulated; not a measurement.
{"formula": "FeCo6Ni", "space_group": "Amm2", "property": "Bader charges", "method": {"name": "r²SCAN, with Bader's analysis of the density", "program": "our DFT code", "known_error": "In our tests on over 100 crystals, our DFT code's and VASP's mean charges of an element differed by 0.01 e in the median, and by about 0.3 e at most, in perchlorates, where our DFT code's match a calculation with all the electrons."}, "notes": ["Sites are numbered by element in the order of the structure's list, and are given only where an element's atoms differ by 0.05 e or more.", "A Bader charge is not an oxidation state: in a salt it's usually smaller, and in an alloy it also counts how the atoms share the space.", "Our own script averages the atoms' charges, and gives any maximum of the density on a bond between two like atoms of a non-metal or metalloid to those atoms.", "Electrons between the atoms, as in an electride, count as an atom's unless the density has a maximum there.", "The remaining notes are on the crystal's structure and ground state.", "r²SCAN puts the magnetic metals Cr, Fe and Co too low in energy beside many of their compounds, so one that has been made can seem unstable, most of all where that element is among its competing phases.", "r²SCAN can give a metal moments that are too large, or that the real one lacks, and can choose the wrong order."], "values": {"mean_charges_e": {"Fe": 0.32, "Co": -0.01, "Ni": -0.25}, "charges_of_unlike_sites_e": {"Co1": -0.06, "Co2": 0.03, "Co3": 0.0, "Co4": -0.02}, "mean_basin_volumes_Å3": {"Fe": 10.3, "Co": 10.8, "Ni": 11.1}}, "structure": {"cell": {"a": 4.067, "b": 4.902, "c": 8.666}, "sites": [["Fe", "2a", 0, 0, 0], ["Co", "2a", 0, 0, 0.5044], ["Co", "2b", 0.5, 0, 0.3461], ["Co", "4d", 0, 0.2471, 0.2533], ["Co", "4e", 0.5, 0.2516, 0.5967], ["Ni", "2b", 0.5, 0, 0.8407]], "relaxed_in": "r²SCAN", "starting_structure": "a calculated one from the Alexandria database"}, "ground_state": {"method": "r²SCAN", "program": "our DFT code", "energy_above_hull_meV_per_atom": 82, "magnetic_order": "ferromagnetic"}, "run_times": {"this_property": ["Our DFT code, r²SCAN single point with Bader charges (8 atoms, 960 k-points, spin-polarised): 71 s on 16 vCPUs (AMD EPYC)."]}}